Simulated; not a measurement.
{"title": "A matched pair for the selective deposition of Mo: MoO₂Cl₂, with no inhibitor, on Pt(111) and on HfO₂", "precursor": "MoO₂Cl₂ [dichlorodioxomolybdenum]", "co-reactant": "H₂ [hydrogen]", "series": ["Selective deposition: MoO₂Cl₂ [dichlorodioxomolybdenum], with no inhibitor, on two surfaces. The first is each member in turn, and the second is amorphous HfO₂ with 6.7 OH per nm²"], "method": "Plane-wave PAW DFT, on periodic slabs. Learned potentials quenched any glass and proposed the poses and paths, and r²SCAN+rVV10 refined the lowest, so it gives the structures, bond lengths and charges. The other functionals' energies are single points on those structures, with hybrids only where the slab has a gap. A lower pose or path may exist, and only a few sorts of first reaction were searched.", "known_errors": "Such calculations failed our test of whether they predict a measured selectivity. A kinetic rule, which we fixed beforehand, turned their energies into a call of growth on one surface, on the other, or with no selectivity. It was right for 22 of 50 published cases (44%), where always saying “no selectivity” is right for 25. Of the 25 selective cases it got 6 and had 3 backwards, and it called 9 of the other 25 selective. Where all the functionals agreed it was right for 19 of 38. On 24 further cases it got 11, as does that same guess. This tests the slabs, the energies and that rule together, and says nothing of any one energy's accuracy. The simpler comparisons of rates that are given here weren't tested themselves, and neither they nor the methods' agreement should be read as a forecast of whether or where a film grows. Each surface is one small, ideal patch, which is taken to stay as it is. A rate is that of the most reactive site that was found, however scarce, so a face with few such sites can seem as reactive as one with many. Steps, grain boundaries, dirt, later reactions, the precursor's decomposition in the gas and the growth of nuclei are left out, so a ratio of first steps' rates isn't a film's selectivity. This method's transition states missed our check against measurements: r²SCAN+rVV10 put 18 of 19, mostly of small molecules on silicon and metals, lower against the gas than experiments do, and was off by 0.38 eV on average (76% of their mean size, or 3.7 decades in a rate at 250 °C), and rev-vdW-DF2 by 0.30 eV (59%). A second check judged r²SCAN+rVV10's mean errors by pass marks that we fixed beforehand. Its measurements are mostly of small molecules, and its desorptions mostly of weakly bound ones, near 200 K. The 55 free-energy barriers to desorption from metals were 22% off, mostly too high, which passes, but is no better than guessing one value for all (rev-vdW-DF2 was 30% off, mostly too low, and misses). Without Au and Ag r²SCAN+rVV10's error is 32%, which would miss. The 31 on bare oxides and graphite were 18% off, which passes (rev-vdW-DF2 was 29% off, and misses). The 20 prefactors of desorption were 1.5 decades off, mostly too high, which only just passes, but is no better than guessing one value for all. The 16 free-energy barriers to a first reaction on metals were 26% off, mostly too low, which misses (rev-vdW-DF2 was 26% off, mostly too low, and misses). The 14 free-energy barriers to a layer's decomposition on metals were 51% off, mostly too high, which misses, and is no better than guessing one value for all (rev-vdW-DF2 was 50% off, and misses). The worst was four times too high, in a perfect layer that left its fragments no free site, and 3 more layers gave no value. The 10 chances that a precursor reacts at a collision were 4.2 decades off, too high in 8, which misses, and is no better than guessing one value for all (rev-vdW-DF2 was 4.0 decades off, too high in 8, and misses). About half of those references are our estimates from the dose that saturates a face, whereas the calculation is for its best site. The 12 chances that H₂ or CH₄ reacts at a collision with a metal were 1.6 decades off, too high in 12, which passes (rev-vdW-DF2 was 1.0 decades off, too high in 10, and passes). The 43 full layers' densities were 27% off, which misses. On metals the outcome was right for 42 of 43 molecules that react on heating, and 18 of 27 that leave whole, which misses. Another 5 of its slowest cases hadn't ended. No rate was checked for a precursor of Mo, Ru or Hf, on a native oxide, or for any precursor on a layer.", "definitions": "Energies are electronic ones, in eV, with no zero-point term. A binding energy, a top and a reaction energy count from the surface and the molecule apart, and are negative where they lie lower. A reaction's top is its highest saddle, or what stands in for one, and its products may lie higher still. Its barrier is that top above the whole molecule's bound state, as it's given. No barrier was searched between that state and the gas or a path's start, so the desorption barrier is taken as the binding's size. A reaction's values are those of the site where its path was followed, and its product may lie lower at another. A table of the fastest reaction's rates takes each method's own fastest at each temperature. A star marks what is bound to the surface, and ·H a molecule or ligand that has taken up a hydrogen.", "rates": {"about": "Rates are by transition-state theory, from each named method's energies on r²SCAN+rVV10's structures, with a value for each temperature. The spread is the range of the methods' logarithms. rev-vdW-DF2 and optB88-vdW are close kin, so their agreement shows little. Gases are ideal, with their translation, rigid rotation, symmetry number and spin. Calculated vibrations are r²SCAN+rVV10's harmonic ones, of the whole molecule and of the surface's light atoms that it engages. A small imaginary one counts as real, and any under 50 cm⁻¹ is raised to that. Estimated vibrations come from a rule of ours, which turns a gas's rigid motions into soft vibrations and is fitted to calculated ones, so their prefactors are only typical ones. On 919 calculated states, most of them outside that fit, it misses the free energy's thermal part by 12% on average (about 13-fold in a rate at 280 °C), and by far more with bulky ligands, so it's shifted to match a like calculated state where there is one. Where H₂ meets a precursor's fragment, the estimate for a top or an added product is instead the median of the like calculated ones, which misses those by 7% on average. Every site is taken to cover 0.2 nm², to match the calculated one, to ignore its neighbours and to trap each molecule that strikes it while it's empty. Desorption follows from that by detailed balance. “At once” marks a constant over kT/h, about 10¹³ s⁻¹, where this theory fails and no spread is given. A reaction's rate is how fast an unreacted site is converted for good, if that were its only reaction. A product can fall back until its by-product leaves, or until a further step uses it up, which is assumed to take a second. Only the time that a site spends unreacted is counted, so a rate can exceed that step's. A reaction with no barrier, whose product lies below the bound molecule, is taken straight from the gas, with no wait as that molecule, so its rate is an upper limit. An H atom that splits off an arriving molecule on a metal is assumed not to return. The rate includes the wait for a molecule, so it can't exceed the collisions, and methods that all reach that limit may still differ on the barrier. Tunnelling, other conformers and a weakly bound molecule's free gliding are left out, so the spread isn't the whole error. These are single steps on an ideal face, and not rates of growth.", "celsius": [250, 400, 550], "pressures_Pa": {"precursor": 10, "co-reactant": 100}}, "surfaces": {"Pt(111)": {"is": "bare Pt(111)", "work_function_eV": {"r²SCAN+rVV10": 5.82}}, "HfO₂": {"is": "amorphous HfO₂ with 6.7 OH per nm²", "note": "This is one patch of 1.2 nm² of one glass, whose sites differ from each other and from other patches'.", "slab's_band_edges_from_the_vacuum_eV": {"r²SCAN+rVV10": {"highest_filled": -5.69, "lowest_empty": -1.4}, "HSE06-D3(BJ)": {"highest_filled": -6.39, "lowest_empty": -1.07}}}}, "precursor_on_the_clean_surfaces": {"Pt(111)": {"cell": "1.07 nm², 64 atoms before the gas, 3×3 k-points and 570 eV", "doubts": ["Some of these results are doubtful; see the notes after them."], "whole_molecule": {"held_by": "3 bonds between its Mo and the face's Pt, 2 bonds between its Cl and the face's Pt and 1 bond between its O and the face's Pt", "shortest_distances_Å": {"its Mo to the face's Pt": 2.48, "its Cl to the face's Pt": 2.33, "its O to the face's Pt": 2.1}, "its_most_stretched_bond": "Mo–Cl, by 22%", "bader_charge_of_the_bound_molecule_e": -0.21, "binding_energy_eV": {"r²SCAN+rVV10": -1.71, "rev-vdW-DF2": -1.19, "optB88-vdW": -1.2, "spread": "0.52 eV (30%)"}, "vibrations": "calculated", "desorption": {"log10_prefactor_per_second_at_400_C": 17.3, "log10_rate_constant_per_second": {"r²SCAN+rVV10": [2.1, 5.5, 7.7], "rev-vdW-DF2": [7.1, 9.4, 10.8], "optB88-vdW": [7.0, 9.3, 10.8], "spread": [5.0, 3.9, 3.1]}}}, "fastest_reaction_by_r²SCAN+rVV10_at_400_C": {"equation": "MoO₂Cl₂ → MoO₂Cl* + Cl*", "doubts": ["Some of these results are doubtful; see the notes after them."], "sort": "scission of its Mo–Cl bond", "lengths_at_its_top_Å": {"Mo–Cl, parting": 3.73}, "bader_charge_of_the_gas's_atoms_at_its_end_e": -0.18, "barrier_eV": {"r²SCAN+rVV10": 0.12, "rev-vdW-DF2": 0.1, "optB88-vdW": 0.1, "spread": "0.02 eV (17%)"}, "reaction_energy_eV": {"r²SCAN+rVV10": -1.91, "rev-vdW-DF2": -1.33, "optB88-vdW": -1.3, "spread": "0.61 eV (32%)"}, "vibrations": "calculated", "log10_prefactor_per_second_at_400_C": 13.2, "notes_on_the_results": {"doubts": ["By r²SCAN+rVV10 at 400 °C its product mostly falls back, so its rate rests on the assumed further step, and would be higher if that is quicker, as when its parts move apart on the metal or one of them desorbs.", "Another proposed path, which might be lower, came to nothing in DFT.", "One of its bonds parts where no saddle was located, so its saddle is that of another stage."]}}, "log10_rate_of_the_fastest_reaction_per_site_per_second": {"r²SCAN+rVV10": [2.3, 0.5, -1.9], "rev-vdW-DF2": [-1.1, -3.8, -5.4], "optB88-vdW": [-1.4, -4.0, -5.6], "spread": [3.7, 4.5, 3.7]}, "notes_on_the_results": {"doubts": ["The bound molecule has a bond far longer than in the gas (Mo–Cl, by 22%), so it's only loosely called whole.", "The program warned of the electronic state or energy of the bound molecule (unconfirmed nonmagnetic state)."]}}, "HfO₂": {"cell": "1.19 nm², 105 atoms before the gas, 1×1 k-points and 540 eV", "doubts": ["Some of these results are doubtful; see the notes after them."], "whole_molecule": {"held_by": "2 bonds between its Mo and the face's O, 1 bond between its O and the face's Hf, 1 hydrogen bond between its Cl and the face's H and 1 hydrogen bond between its O and the face's H", "shortest_distances_Å": {"its Mo to the face's O": 2.07, "its O to the face's Hf": 2.21, "its Cl to the face's H": 2.14}, "its_most_stretched_bond": "Mo–Cl, by 9%", "bader_charge_of_the_bound_molecule_e": -0.22, "binding_energy_eV": {"r²SCAN+rVV10": -1.92, "rev-vdW-DF2": -1.5, "optB88-vdW": -1.7, "HSE06-D3(BJ)": -1.88, "ωB97M-V": -1.86, "spread": "0.42 eV (22%)"}, "vibrations": "calculated", "desorption": {"log10_prefactor_per_second_at_400_C": 18.1, "log10_rate_constant_per_second": {"r²SCAN+rVV10": [0.8, 4.7, 7.1], "rev-vdW-DF2": [4.8, 7.8, 9.7], "optB88-vdW": [3.0, 6.4, 8.5], "HSE06-D3(BJ)": [1.3, 5.0, 7.4], "ωB97M-V": [1.4, 5.1, 7.5], "spread": [4.0, 3.1, 2.6]}}}, "fastest_reaction_by_r²SCAN+rVV10_at_400_C": {"equation": "O–H* + MoO₂Cl₂ → O–MoO₂Cl* + HCl", "doubts": ["Some of these results are doubtful; see the notes after them."], "sort": "exchange of its Cl with the face's O–H", "lengths_at_its_top_Å": {"O–H, parting": 1.37, "H–Cl, forming": 1.44, "Mo–O, forming": 1.89}, "barrier_eV": {"r²SCAN+rVV10": 0.59, "rev-vdW-DF2": 0.48, "optB88-vdW": 0.54, "HSE06-D3(BJ)": 0.46, "ωB97M-V": 0.71, "spread": "0.25 eV (42%)"}, "reaction_energy_with_the_by_product_in_the_gas_eV": {"r²SCAN+rVV10": -1.02, "rev-vdW-DF2": -0.77, "optB88-vdW": -0.89, "HSE06-D3(BJ)": -1.1, "ωB97M-V": -1.01, "spread": "0.33 eV (32%)"}, "the_same_with_the_product_settled_to_a_lower_form_which_the_rates_do_not_use_eV": {"r²SCAN+rVV10": -1.22, "rev-vdW-DF2": -0.93, "optB88-vdW": -1.05, "HSE06-D3(BJ)": -1.31, "ωB97M-V": -1.21, "spread": "0.38 eV (31%)"}, "desorption_barrier_of_the_by_product_eV": {"r²SCAN+rVV10": 0.36, "rev-vdW-DF2": 0.33, "optB88-vdW": 0.36, "HSE06-D3(BJ)": 0.38, "ωB97M-V": 0.28, "spread": "0.10 eV (28%)"}, "vibrations": "calculated", "log10_prefactor_per_second_at_400_C": 12.4, "notes_on_the_results": {"doubts": ["An approximate top stands in for its transition state, so its rate is rough.", "Its top is a saddle that a separate search of ours found, and wasn't converged again here."]}}, "log10_rate_of_the_fastest_reaction_per_site_per_second": {"r²SCAN+rVV10": [4.2, 4.2, 4.1], "rev-vdW-DF2": [4.2, 4.2, 4.0], "optB88-vdW": [4.2, 4.2, 4.1], "HSE06-D3(BJ)": [4.2, 4.2, 4.1], "ωB97M-V": [4.2, 4.2, 4.1], "spread": [0.0, 0.0, 0.1]}, "other_reactions": [{"equation": "MoO₂Cl₂ → MoO₂Cl* + Cl*", "doubts": ["Some of these results are doubtful; see the notes after them."], "r²SCAN+rVV10": {"reaction_energy_eV": -1.87}, "notes_on_the_results": {"doubts": ["At 400 °C its product mostly falls back.", "One of its bonds parts where no saddle was located, so its saddle is that of another stage.", "Its saddle is very loose, or another motion's."]}}, {"equation": "O–H* + MoO₂Cl₂ → O–MoOCl₂(OH)*", "doubts": ["Some of these results are doubtful; see the notes after them."], "r²SCAN+rVV10": {"reaction_energy_eV": -1.96}, "notes_on_the_results": {"doubts": ["At 400 °C its product mostly falls back.", "Its reaction energy is that of a lower form of the product, to which no way was calculated."]}}], "notes_on_the_results": {"doubts": ["D3's coefficients for Mo switch near these structures, by a step of about 0.09 eV for each such atom, so HSE06-D3(BJ)'s values are less sure."]}}}, "co_reactant_on_the_clean_surface": {"Pt(111)": {"cell": "1.07 nm², 64 atoms before the gas, 3×3 k-points and 570 eV", "doubts": ["Some of these results are doubtful; see the notes after them."], "whole_molecule": {"held_by": "no bond or hydrogen bond, going by distances", "shortest_distances_Å": {"its H to the face's Pt": 2.55}, "bader_charge_of_the_bound_molecule_e": -0.01, "binding_energy_eV": {"r²SCAN+rVV10": -0.08, "rev-vdW-DF2": -0.05, "optB88-vdW": -0.07, "spread": "0.03 eV"}, "vibrations": "calculated", "desorption": {"log10_prefactor_per_second_at_400_C": 10.8, "log10_rate_constant_per_second": {"r²SCAN+rVV10": [11.1, 11.1, 11.0], "rev-vdW-DF2": [11.4, 11.3, 11.2], "optB88-vdW": [11.2, 11.2, 11.1], "spread": [0.3, 0.2, 0.2]}}}, "fastest_reaction_by_r²SCAN+rVV10_at_400_C": {"equation": "H₂ → H* + H* (one of its paths)", "doubts": ["Some of these results are doubtful; see the notes after them."], "sort": "a reaction in which its H–H bond parts", "bader_charge_of_the_gas's_atoms_at_its_end_e": -0.01, "reaction_energy_eV": {"r²SCAN+rVV10": -1.05, "rev-vdW-DF2": -0.78, "optB88-vdW": -0.69, "spread": "0.36 eV (34%)"}, "vibrations": "calculated", "notes_on_the_results": {"doubts": ["No barrier was found on the path to its product. By r²SCAN+rVV10 at 400 °C its H could return within a second, so its rate holds only if that H is carried off."]}}, "log10_rate_of_the_fastest_reaction_per_site_per_second": {"r²SCAN+rVV10": [6.2, 6.2, 6.1], "rev-vdW-DF2": [6.2, 6.2, 6.1], "optB88-vdW": [6.2, 6.2, 6.1], "spread": [0.0, 0.0, 0.0]}, "other_reactions": [{"equation": "H₂ → H* + H* (one of its paths)", "doubts": ["Some of these results are doubtful; see the notes after them."], "r²SCAN+rVV10": {"top_eV": -0.06, "reaction_energy_eV": -1.05}, "notes_on_the_results": {"doubts": ["Its saddle is very loose, or another motion's."]}}], "notes_on_the_results": {"doubts": ["The program warned of the electronic state or energy of the bound molecule (unconfirmed nonmagnetic state)."]}}}, "co_reactant_on_what_the_precursor_leaves_at_250_C": {"HfO₂": {"the_fragment": "It's the product of O–H* + MoO₂Cl₂ → O–MoO₂Cl* + HCl. The fragment is taken as given. By r²SCAN+rVV10 at 250 °C and 10 Pa it forms at 10^4.2 s⁻¹ for each site. That first reaction has doubts of its own. An atom that is called the face's may be the fragment's.", "cell": "1.19 nm², 108 atoms before the gas, 1×1 k-points and 540 eV", "doubts": ["Some of these results are doubtful; see the notes after them."], "whole_molecule": {"held_by": "no bond or hydrogen bond, going by distances", "shortest_distances_Å": {"its H to the face's Hf": 3.26}, "bader_charge_of_the_bound_molecule_e": 0.0, "binding_energy_eV": {"r²SCAN+rVV10": -0.11, "rev-vdW-DF2": -0.09, "optB88-vdW": -0.12, "HSE06-D3(BJ)": -0.13, "ωB97M-V": -0.13, "spread": "0.04 eV (36%)"}, "vibrations": "calculated", "desorption": {"log10_prefactor_per_second_at_400_C": 12.9, "log10_rate_constant_per_second": {"r²SCAN+rVV10": [12.9, 12.9, 12.9], "rev-vdW-DF2": ["at once", 13.1, 13.0], "optB88-vdW": [12.8, 12.9, 12.8], "HSE06-D3(BJ)": [12.7, 12.8, 12.8], "ωB97M-V": [12.7, 12.8, 12.8], "spread": [null, 0.3, 0.2]}}}, "fastest_reaction_by_r²SCAN+rVV10_at_400_C": {"equation": "MoO₂Cl* + H₂ → MoHO₂* + HCl", "sort": "transfer of its hydrogen to the fragment's Cl", "lengths_at_its_top_Å": {"H–H, parting": 0.98, "H–Cl, forming": 1.57, "Mo–H, forming": 1.86}, "barrier_eV": {"r²SCAN+rVV10": 1.25, "rev-vdW-DF2": 1.19, "optB88-vdW": 1.25, "HSE06-D3(BJ)": 1.26, "ωB97M-V": 1.45, "spread": "0.26 eV (21%)"}, "top_eV": {"r²SCAN+rVV10": 1.14, "rev-vdW-DF2": 1.1, "optB88-vdW": 1.13, "HSE06-D3(BJ)": 1.13, "ωB97M-V": 1.32, "spread": "0.22 eV (19%)"}, "reaction_energy_with_the_by_product_in_the_gas_eV": {"r²SCAN+rVV10": 1.45, "rev-vdW-DF2": 1.33, "optB88-vdW": 1.4, "HSE06-D3(BJ)": 1.32, "ωB97M-V": 1.21, "spread": "0.24 eV (17%)"}, "desorption_barrier_of_the_by_product_eV": {"r²SCAN+rVV10": 0.41, "rev-vdW-DF2": 0.37, "optB88-vdW": 0.4, "HSE06-D3(BJ)": 0.39, "ωB97M-V": 0.15, "spread": "0.26 eV (63%)"}, "vibrations": "calculated", "log10_prefactor_per_second_at_400_C": 10.5}, "log10_rate_of_the_fastest_reaction_per_site_per_second": {"r²SCAN+rVV10": [-7.9, -5.2, -3.6], "rev-vdW-DF2": [-7.3, -4.9, -3.4], "optB88-vdW": [-7.6, -5.1, -3.5], "HSE06-D3(BJ)": [-7.6, -5.1, -3.5], "ωB97M-V": [-9.5, -6.6, -4.7], "spread": [2.2, 1.7, 1.3]}, "other_reactions": [{"equation": "MoO₂Cl* + H₂ → MoHOCl(OH)*", "r²SCAN+rVV10": {"top_eV": 1.35, "reaction_energy_eV": 0.51}, "notes_on_the_results": {"doubts": ["At 400 °C its product mostly falls back."]}}], "notes_on_the_results": {"doubts": ["D3's coefficients for Mo switch near these structures, by a step of about 0.09 eV for each such atom, so HSE06-D3(BJ)'s values are less sure."]}}}, "comparison": {"about": "These are calculated steps on ideal slabs, and no forecast of whether or where a film grows, even where the methods agree. A rule that we built on such steps called 22 of 50 published cases of selective deposition rightly (44%), where always saying “no selectivity” gets 25. What follows comes from the same states as the rates above. The precursor's uptake is how often an empty site gains it for at least a second. Where the bound molecule stays that long, every collision is assumed to count, less any that a calculated saddle before that state turns back. Otherwise it's the collisions times the chance of its likeliest reaction that leaves its central atom there. It has a range where a product can fall back or carry that atom off, or where the whole molecule, if it ignored its neighbours, would fill most sites but leaves within a second, as the further step that uses that state up takes a second or no time. Where r²SCAN+rVV10 has a by-product leave within that second, its calculated exit is the further step, and gives no range.", "log10_of_the_precursor's_uptake_on_Pt(111)_over_that_on_HfO₂": {"r²SCAN+rVV10": [-0.2, "-3.6 to 0.0", "-6.0 to 0.0"], "rev-vdW-DF2": ["-5.3 to 0.0", "-7.9 to 0.0", "-9.4 to 0.1"], "optB88-vdW": ["-5.6 to 0.0", "-8.1 to 0.0", "-9.7 to 0.0"], "spread": [5.4, 4.5, 3.7]}, "at_400_C": "By r²SCAN+rVV10, on Pt(111) the precursor is taken up by reacting (MoO₂Cl₂ → MoO₂Cl* + Cl*), at about 10^1 s⁻¹, or at about 10^4 s⁻¹ if that product, which can fall back, is used up at once. On Pt(111) part of that reaction's way has no calculated top, so the rate may be too high. On Pt(111) that reaction may have an easier way than the one that is given, so the rate may be too low. On HfO₂ the precursor is taken up by reacting (O–H* + MoO₂Cl₂ → O–MoO₂Cl* + HCl), at very roughly 10^4 s⁻¹. On HfO₂ the top is approximate, so the rate is rough. Its calculated uptake is left undecided between the two by all 3 methods. It's over 1 s⁻¹ on both by r²SCAN+rVV10."}}